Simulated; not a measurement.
{"film": "Ni", "face": "Ni(111)", "precursor": "Ni(iPr-dad)2", "co_reactants": ["CH3CH2OH"], "abbreviations": {"iPr-dad": "1,4-diisopropyl-1,4-diazabutadiene, C8H16N2"}, "about": "A calculated cycle of thermal atomic layer deposition (ALD), in growth on one face of the film itself, so it says nothing of nucleation on another material. Its values are calculated, and use a measurement only where they say so. The precursor and the process may never have been tried, and volatility wasn't calculated. * marks an adsorbed species, (g) a gas and (s) a solid. Formulas show which atoms are joined, and no multiple bonds.", "caveat": "In rev-vdW-DF2's tests of this slab with Cl, CO and an adatom, a finer k-mesh than the energies' moved an energy of adsorption by up to 0.01 eV (0.8%), a wider cell (where the site was the same) by 0.007 eV (0.4%), and more held layers by 0.01 eV (0.6%), where the percentages are of those energies' mean size. r²SCAN+rVV10 makes the clean slab a stronger magnet than rev-vdW-DF2 does (0.81 μB an atom against 0.65), and can stand apart on it: counted from CH₄ and H₂, it puts a C atom 0.48 eV higher, against at most 0.13 on the pure metals without spin.", "series": ["Thermal ALD on Ni(111) with CH3CH2OH, in which the metal's precursor changes", "Thermal ALD on Ni(111) from Ni(iPr-dad)2, in which the co-reactant changes", "Thermal ALD from Ni(iPr-dad)2 and CH3CH2OH, in which the film or its face changes"], "conditions": "Ni(iPr-dad)2 at 10 Pa for 2 s, then CH3CH2OH at 100 Pa for 10 s, each followed by 5 s in vacuum.", "method": {"slab": "The slab was cut from the crystal at rev-vdW-DF2's lattice (a = 3.497 Å), and is 6.1 Å thick, with its lowest 50% of atoms held. It's a magnet in rev-vdW-DF2, with up to 0.7 μB on an atom, and the learned potentials that proposed its structures take no spin.", "dft": "Plane-wave PAW DFT in our DFT code. Each adsorbed fragment and each step was calculated alone on a slab about 11 to 14 Å wide. Learned potentials proposed poses and paths, and rev-vdW-DF2 gave the structures and the adsorbates' harmonic vibrations. r²SCAN+rVV10, optB88-vdW and RPBE are single points on those. optB88-vdW is close kin to rev-vdW-DF2, so their agreement shows little. RPBE has no dispersion, and can leave a molecule unbound on those structures, which acts as a false barrier to its landing, so its kinetics means little for bulky precursors.", "network": "The steps were listed by rule: the loss of each ligand, the scissions of small fragments, chosen transfers of H and of ligands, and the ways to volatile products. A step outside that list may be faster. A metal complex or silane that any of our cycles doses is taken only in the pose in which it lands, even where a step makes it on the face. Some have a form that is lower by 0.2 to about 2 eV, so such a step can be far too slow. A larger ligand breaks down only by the one or two routes that a rough search with the learned potential PET-MAD found easiest, and takes H in one order. That choice matters: for one Ru precursor, adding other cycles' carbon fragments cut the growth 7 to 600 times, and the precursor's own deposition thousands of times.", "rates": "Harmonic transition-state theory, on the adsorbates' own modes less a saddle's lowest, with those under 50 cm⁻¹ raised to that, and ideal gases with their full entropy. There's no tunnelling, and equivalent paths count once. Diffusion and a molecule's landing in its adsorbed state are assumed to have no barrier. An atom joins or leaves a solid, with no barrier, as a bare adatom. On a flat face a lone one usually lies well above the solid, so the last ligand may leave more easily at a real step or island. A metal atom can also do so with one of the face's O, as at a kink, and in a further run with one halogen. Either can give etching, which may or may not be real. Where DFT's layers of a compound film's own elements, or of Al or Zn, gather into islands, atoms also pass straight between those and the solids, which can speed etching as well as growth, though a step's values are a lone adatom's. Other atoms first have to leave theirs.", "simulation": "Our own mean-field rate equations, with 15 sites a nm² and nothing fitted to measurements, ran from the clean face for up to 100 cycles. Residues can go on building up for thousands, so even a growth that isn't marked as still changing may later fall, or stop. By-products never return, one with a metal, Si or B but no C or H leaves no faster than its vapour pressure in that functional allows (where it isn't also a reactant, and the calculated solids and 100 Pa of O2 can make it up; RPBE's is often many powers of ten above the others', and can give false etching), and the face keeps its structure. In a cycle, residues stay on top and block the face, and a solid that their chemical potentials favour is only noted. The precursor was also run by itself, on the steps that all its cycles on this face share, and once more with its metal's carbides, nitrides, oxides and phosphides free to grow and one atomic layer of the film within reach. Any carbon of its own can also become graphite, with no barrier, in a third such run, and in no other. In those three its own O, and its N except on a nitride, are crowded as its other fragments are. No other solid has a surface of its own, so the model can miss the growth of an oxide that ends a real window. The cycles ended sooner only where they repeated exactly, or were very slow to integrate. Any others are marked as still changing if their deposit varied by over 5% plus 0.005 atoms a nm² in the last 30, unless they swing. A swing's mean can depend on the time steps. Bare foreign adatoms that are under 1e-20 a site name no solid, unless the face also holds islands of them, or bare carbon chains.", "crowding": "A fragment's binding weakens as in DFT's layers of it, or of one with the same two or more atoms other than H, and steeply beyond the densest, which a small cell can make too sharp for a large ligand. Any other, and NH3, is raised by the layer's spreading pressure times its van der Waals footprint, and if it's volatile by at most its binding. Any attraction in DFT's layers is left out, unless single atoms gather into islands. A gas with a calculated vapour pressure counts as volatile above 1e-4 Pa, a sharp switch that can itself start or stop the growth. Only this cycle's own layers lend their curves, so another cycle on this face may crowd the same fragment differently. A molecule that may lie on top of the layer takes almost no room, so one that evaporates slowly can pile up past a layer. A metal complex's saddle is raised as its reactants are, and any other by the mean of its two sides. There are no hydrogen bonds between unlike species, so NH3 and H2O are hindered too much. In 5678 of our rev-vdW-DF2 calculations of a fragment or a saddle in a layer of another, made after this rule was chosen, the mean rise was 0.52 eV, and 0.80 eV by this rule, whose mean error was 0.50 eV (77% of the rises' mean size). 40% of those layers were of O, CO, Cl or F, and 75% on pure metals. A full layer can jam, since a step's products need their whole size in it, which can give a false lack of growth. Growth can be very sensitive to those sizes: making one residue 7% smaller cut one cycle's a hundredfold, and giving fragments that differ only in H their own sizes, in place of one, moved some onsets by over 200 K, in several functionals alike. The model also assumes that H crowds only H, that bare metal atoms crowd only each other, that a co-reactant's own O, N, halogen, Si, B, Al or Zn species crowd only each other (but for O beside a halide or oxide precursor), and that all the rest crowd each other. In DFT's layers those groups do crowd each other. The assumption stands in for a real layer's defects and for reactions on top of it, so the groups' amounts can add up to more than a real face holds. One further run has a single group. Where a layer was calculated in two cells, and its lone fragment binds more strongly in the wider one than in the narrower, that gain is left out, as is any smaller repulsion."}, "checks_against_measurements": ["This model missed our pass mark against published processes (70% of each outcome right, and temperatures within 50 K, better than guessing their median and 75% in order). So did an earlier version, whose cases guided its changes. It ran at its own doses, on flat faces, and is fitted to no case, but wasn't built blind to any. Growth counted, self-limited or not, at any temperature that the paper tried, unless one foreign solid stayed favoured. The figures are rev-vdW-DF2's. Its new cases are too few for a pass. Of 6 processes that grew the metal, it grew it in 3, but all of those are just old cases with one more dose. In 6 that grew an oxide or a nitride, it grew no metal, but nothing else either. For 7 precursors, its temperatures of decomposition were a mean 219 K from the published ones (42% of the absolute temperature; +162 K with its sign), or 120 K (23%; +40 K) if their carbon can become graphite, against 85 K for guessing their median. Many of the published ones are only upper bounds, and one is disputed. On the old cases, which are no test of the changes, it grew the metal in 19 of the 24 that did (RPBE in 4, and rev-vdW-DF2 in 2 if every adsorbate crowds every other), and wrongly in 3 of the 11 that didn't. It was off by 78 K (16%; +58 K) in 18 lowest reported temperatures of growth, against 47 K for guessing, and by 267 K (50%; +255 K) in 8 of decomposition, or 126 K (24%; +37 K) with graphite, against 86 K. Temperatures outside 50 to 650 °C count as those ends, and without graphite 9 of the 15 precursors didn't decompose below 650 °C. Most of the processes that grew the metal burn the ligands of Ru, Rh or Ir, and none confirms the model's growth from a chloride, or of a silicide or an aluminide.", "The model also missed our pass mark on published processes for Co, Cu, Ni, Pt, W and four nitrides, with no silicide or aluminide among them. They were listed beforehand, but the model was then changed after runs on closely related cycles, and a few weren't calculated. In rev-vdW-DF2 it grew the metal in 13 of 15 that did (7 if every adsorbate crowds every other, and 4 in RPBE), though two of those were only a Cu precursor's own decomposition. The count stayed at 13 until more of nitrogen's steps were added, which made it 14, but that came after these results had been seen, so the gain is no test. It grew the metal in just 2 of 12 more that had been set aside as poorer tests. It grew a conducting nitride in 2 of 10 that did, and only from 450 °C. Of 28 that gave an oxide, another nitride or nothing, it wrongly grew the conductor in 11 (4 with that crowding), and nothing in 14. With O₂ or O₃ as the only co-reactant, all 12 processes of Co, Cu, Ni and W really gave oxides, but it gave the metal in 7. It was off by a mean 122 K (23% of the absolute temperature; +89 K with its sign) in 11 lowest reported temperatures of growth, most of all on the nitrides, against 79 K for guessing their median. In 11 temperatures of decomposition, many only bounds and none on Cu or Ni, it was off by 264 K (51%; +264 K), or 135 K (26%; +84 K) with graphite, against 66 K. Those figures count as 650 °C the 2 that didn't grow below that, and the 7 that didn't decompose (1 with graphite).", "Against the tabulated enthalpies of 26 whole reactions of 12 precursors (halides, carbonyls and RuO₄), for each molecule of precursor, the mean absolute error was 1.57 eV (47% of the mean size) in rev-vdW-DF2, 1.59 (47%) in r²SCAN+rVV10, 1.94 (57%) in optB88-vdW and 1.76 (52%) in RPBE. Every one was too far uphill in every method, so the methods' spread doesn't show this error. VASP repeated three of them in all but RPBE, and was a further 0.05 to 0.36 eV uphill (2% to 13% of the error). In rev-vdW-DF2, 93 differences between them of over 0.3 eV (5.1 on average) were 15% off, and 95% had the right sign. So rev-vdW-DF2 missed our pass mark (0.5 eV and 15%). For 3 that burn two precursors' ligands, the mean absolute error was 5.53 eV (8.9% of the mean size) in rev-vdW-DF2, 4.46 (7.1%) in r²SCAN+rVV10, 5.67 (9.1%) in optB88-vdW and 4.88 (7.8%) in RPBE. So rev-vdW-DF2 missed our pass mark (the same).", "Against 15 barriers of small molecules on Ru, Rh, Ir and NiAl, derived from measurements (three are those of functionals that match molecular beams, one of them RPBE), the mean absolute error was 0.41 eV (46% of the mean size) in rev-vdW-DF2, 0.50 (55%) in r²SCAN+rVV10, 0.35 (39%) in optB88-vdW and 0.16 (18%) in RPBE. On average rev-vdW-DF2 put the 7 from the gas 0.56 eV (77%) too low, the 5 splittings on the surface 0.29 eV (31%) too low and the 3 recombinations 0.28 eV (22%) too high. In rev-vdW-DF2, 29 differences between them of over 0.2 eV (0.87 on average) were 58% off, and 86% had the right sign. So rev-vdW-DF2 missed our pass mark (0.2 eV and 25%, with differences under 50% off and 85% right in sign). RPBE met it. Trends between faces are barely tested. No measured case had a halogen, a precursor or a large ligand, or was on Mo or a silicide.", "Against 9 binding energies of H, O and small molecules on Ru, Rh and Ir, derived from measurements, the mean absolute error was 0.33 eV (29% of the mean size) in rev-vdW-DF2, 0.49 (43%) in r²SCAN+rVV10, 0.33 (29%) in optB88-vdW and 0.29 (25%) in RPBE. In rev-vdW-DF2, all of them were too strong. RPBE's error is mostly that of NH₃ and two alkanes, which it binds too weakly or not at all. In rev-vdW-DF2, 7 differences between them of over 0.2 eV (0.61 on average) were 25% off, and 100% had the right sign. So rev-vdW-DF2 missed our pass mark (0.2 eV and 25%, with differences under 50% off and 85% right in sign). Trends between faces are barely tested. No measured case had a halogen, a precursor or a large ligand, or was on Mo or a compound."], "this_network": {"fragments": 104, "steps": {"with a saddle": 149}, "layers": 17}, "how_steps_are_given": "Each functional's list is the reaction energy and the barrier (electronic, in eV), and log10 of the rate constant per second at 200, 300 and 400 °C. All are for the bare face, and count from reactants that lie apart, so crowding changes them. A rate is the constant times each reactant's coverage, and a landing's is for one site at its dose's pressure. The bonds and the prefactor are rev-vdW-DF2's, and the prefactor goes with the electronic barrier at 300 °C. The lists of fastest steps rank only scissions, chosen transfers and desorption, and not additions or most other reverse steps, which may be faster.", "cycle": {"simulation": "rev-vdW-DF2's at 400 °C", "outcome": "no growth of Ni, with solid C favoured", "route": "A closed route for one unit of film, which doesn't run at any useful rate. It's pieced together from the commonest steps in any of that simulation's cycles, with a preference for taking up a co-reactant and for ordinary by-products.", "net": {"reaction": "Ni(iPr-dad)2(g) + 10 CH3CH2OH(g) → Ni(s) + 10 CH2CHOH(g) + 4 HCN(g) + 12 CH4(g)", "electronic energy, and free energy at 200, 300 and 400 °C with each gas at 1 bar, in eV": {"rev-vdW-DF2": [9.93, -2.67, -4.94, -7.2], "r²SCAN+rVV10": [10.8, -1.8, -4.07, -6.33], "optB88-vdW": [9.62, -2.98, -5.26, -7.52], "RPBE": [5.59, -7.01, -9.28, -11.55]}, "agreement": "The functionals agree on the sign at 300 °C, where they differ by up to 5.21 eV, or 88% of its mean size.", "by_other_methods": {"about": "Enthalpy at 298 K, partly from measurement. The gases and the solid's free atoms are in each method, in Gaussians, with rev-vdW-DF2's vibrations. The atoms condense by their elements' measured enthalpies of sublimation (CRC Handbook, 2000), and a compound forms from its elements in rev-vdW-DF2. It has no spin–orbit coupling, whose lowering of a heavy atom would put deposition further downhill. No rate or simulation uses it. Against the tabulated enthalpies of 12 reductions of gaseous halides and oxides by H₂, the mean absolute error was 0.46 eV (20% of the mean size) in ωB97M-V, 0.55 (23%) in ωB97M(2) and 0.35 (15%) in CCSD(T). So ωB97M-V missed our pass mark (0.5 eV and 15%). On the 26 reactions by which the slabs' methods were checked, the mean absolute error was 0.72 eV (21% of the mean size) in ωB97M-V, 0.85 (25%) in ωB97M(2) and 0.32 (9.4%) in CCSD(T). On the 3 that burn ligands, the mean absolute error was 1.68 eV (2.7% of the mean size) in ωB97M-V, 1.68 (2.7%) in ωB97M(2) and 0.32 (2.1%) in CCSD(T) (on the 1 that gave a value). No scored case had Rh or Ir. The double hybrid ωB97M(2) can break down on Ni and Co complexes: it gives 4.0 eV for Ni(CO)4 → Ni + 4 CO, over twice CCSD(T)'s 1.9. No scored case had Co.", "enthalpy_at_25_°C_eV": {"ωB97M-V": 7.63, "ωB97M(2)": 8.08}}}, "doses": [{"dose": "Ni(iPr-dad)2", "sum": "Ni(iPr-dad)2(g) + 20 CHCC* → Ni(s) + 2 CCHNCC* + 2 HCN(g) + 12 CH4(g) + 27 C2*", "steps": [{"step": "Ni(iPr-dad)2(g) → Ni(iPr-dad)2*", "rev-vdW-DF2": [-2.99, 0.0, 3.6, 3.6, 3.6], "r²SCAN+rVV10": [-3.67, 0.0, 3.6, 3.6, 3.6], "optB88-vdW": [-3.04, 0.0, 3.6, 3.6, 3.6], "RPBE": [1.14, 1.14, -17.4, -15.3, -13.7]}, {"step": "Ni(iPr-dad)2* → Ni(CH3CH(CH3)NCHCHNC(CH3)CH3)(iPr-dad)* + H*", "rev-vdW-DF2": [-0.85, 0.75, 7.4, 8.5, 9.3], "r²SCAN+rVV10": [-0.99, 0.53, 9.7, 10.5, 11.0], "optB88-vdW": [-0.72, 0.81, 6.8, 8.0, 8.9], "RPBE": [-0.58, 0.92, 5.6, 7.1, 8.1], "bonds_at_the_saddle": "C–H 1.44 Å", "log10_prefactor": 15.1}, {"step": "Ni(CH3CH(CH3)NCHCHNC(CH3)CH3)(iPr-dad)* → Ni(iPr-dad)* + CH3CH(CH3)NCHCHNC(CH3)CH3*", "rev-vdW-DF2": [-0.05, 1.17, 0.6, 2.8, 4.3], "r²SCAN+rVV10": [0.11, 1.28, -0.6, 1.8, 3.5], "optB88-vdW": [-0.07, 1.09, 1.4, 3.4, 4.9], "RPBE": [-0.7, 1.0, 2.4, 4.3, 5.6], "bonds_at_the_saddle": "Ni–N 2.72 Å", "log10_prefactor": 13.0}, {"step": "Ni(iPr-dad)* → Ni(CH3CH(CH3)NCHCHNC(CH3)CH3)* + H*", "rev-vdW-DF2": [-0.03, 0.56, 8.7, 9.5, 10.0], "r²SCAN+rVV10": [-0.18, 0.53, 9.0, 9.7, 10.3], "optB88-vdW": [0.06, 0.64, 7.8, 8.8, 9.4], "RPBE": [0.08, 0.83, 5.9, 7.1, 8.0], "bonds_at_the_saddle": "C–H 1.60 Å", "log10_prefactor": 14.4}, {"step": "Ni(CH3CH(CH3)NCHCHNC(CH3)CH3)* → Ni* + CH3CH(CH3)NCHCHNC(CH3)CH3*", "note": "Its top is the highest of several saddles.", "rev-vdW-DF2": [0.25, 0.75, 3.7, 5.1, 6.0], "r²SCAN+rVV10": [0.34, 0.92, 1.9, 3.6, 4.7], "optB88-vdW": [0.26, 0.77, 3.5, 4.9, 5.8], "RPBE": [0.25, 1.11, -0.1, 1.9, 3.3], "bonds_at_the_saddle": "Ni–N 2.78 Å", "log10_prefactor": 11.6}, {"step": "CH3CH(CH3)NCHCHNC(CH3)CH3* → CH3CH(CH3)NCHCNC(CH3)CH3* + H*", "times": "2", "rev-vdW-DF2": [-0.22, 0.41, 10.3, 10.8, 11.2], "r²SCAN+rVV10": [-0.22, 0.44, 9.9, 10.6, 11.0], "optB88-vdW": [-0.17, 0.49, 9.4, 10.1, 10.6], "RPBE": [-0.21, 0.43, 10.0, 10.6, 11.0], "bonds_at_the_saddle": "C–H 1.64 Å", "log10_prefactor": 14.4}, {"step": "CH3CH(CH3)NCHCNC(CH3)CH3* → CH3CH(CH3)NCHCNC(CH2)CH3* + H*", "times": "2", "rev-vdW-DF2": [0.05, 0.81, 5.0, 6.2, 7.1], "r²SCAN+rVV10": [0.0, 0.81, 5.0, 6.2, 7.0], "optB88-vdW": [0.2, 0.92, 3.8, 5.2, 6.2], "RPBE": [0.59, 1.24, 0.4, 2.4, 3.9], "bonds_at_the_saddle": "C–H 1.42 Å", "log10_prefactor": 13.3}, {"step": "CH3CH(CH3)NCHCNC(CH2)CH3* → CH3CH(CH3)NCHCNC(CH2)CH2* + H*", "times": "2", "rev-vdW-DF2": [-0.13, 0.54, 8.2, 9.0, 9.5], "r²SCAN+rVV10": [-0.1, 0.6, 7.6, 8.5, 9.1], "optB88-vdW": [-0.12, 0.58, 7.8, 8.6, 9.3], "RPBE": [0.02, 0.66, 6.9, 7.9, 8.7], "bonds_at_the_saddle": "C–H 1.44 Å", "log10_prefactor": 13.7}, {"step": "CH3CH(CH3)NCHCNC(CH2)CH2* → CH3CH(CH2)NCHCNC(CH2)CH2* + H*", "times": "2", "rev-vdW-DF2": [0.15, 0.79, 5.8, 6.9, 7.8], "r²SCAN+rVV10": [0.02, 0.78, 5.9, 7.1, 7.9], "optB88-vdW": [0.26, 0.89, 4.7, 6.1, 7.1], "RPBE": [0.53, 1.08, 2.7, 4.4, 5.6], "bonds_at_the_saddle": "C–H 1.59 Å", "log10_prefactor": 13.9}, {"step": "CH3CH(CH2)NCHCNC(CH2)CH2* → CH3CH(CH)NCHCNC(CH2)CH2* + H*", "times": "2", "rev-vdW-DF2": [-0.18, 0.42, 9.9, 10.5, 11.0], "r²SCAN+rVV10": [-0.12, 0.44, 9.8, 10.4, 10.9], "optB88-vdW": [-0.11, 0.5, 9.1, 9.8, 10.4], "RPBE": [-0.08, 0.5, 9.1, 9.8, 10.4], "bonds_at_the_saddle": "C–H 1.68 Å", "log10_prefactor": 14.3}, {"step": "CH3CH(CH)NCHCNC(CH2)CH2* → CH3CH(C)NCHCNC(CH2)CH2* + H*", "times": "2", "rev-vdW-DF2": [-0.14, 0.58, 8.1, 9.0, 9.6], "r²SCAN+rVV10": [0.04, 0.78, 6.0, 7.2, 8.1], "optB88-vdW": [-0.13, 0.63, 7.6, 8.6, 9.2], "RPBE": [-0.16, 0.59, 8.1, 9.0, 9.6], "bonds_at_the_saddle": "C–H 1.49 Å", "log10_prefactor": 14.1}, {"step": "CH3CH(C)NCHCNC(CH2)CH2* → CH3CH(C)NCHCNC(CH)CH2* + H*", "times": "2", "rev-vdW-DF2": [0.43, 1.08, 3.6, 5.4, 6.6], "r²SCAN+rVV10": [0.51, 1.2, 2.4, 4.3, 5.7], "optB88-vdW": [0.57, 1.23, 2.0, 4.0, 5.5], "RPBE": [0.61, 1.3, 1.3, 3.5, 5.0], "bonds_at_the_saddle": "C–H 1.83 Å", "log10_prefactor": 14.9}, {"step": "CH3CH(C)NCHCNC(CH)CH2* → CH3CH(C)NCHCNCCH2* + CH*", "times": "2", "rev-vdW-DF2": [0.21, 0.43, 8.5, 9.3, 9.8], "r²SCAN+rVV10": [0.34, 0.48, 8.0, 8.9, 9.5], "optB88-vdW": [0.14, 0.44, 8.4, 9.2, 9.8], "RPBE": [0.12, 0.43, 8.5, 9.3, 9.8], "bonds_at_the_saddle": "C–C 1.93 Å", "log10_prefactor": 13.1}, {"step": "CH3CH(C)NCHCNCCH2* → CH3CH(C)NCHCNCCH* + H*", "times": "2", "rev-vdW-DF2": [-0.12, 0.64, 7.6, 8.6, 9.3], "r²SCAN+rVV10": [-0.1, 0.65, 7.5, 8.6, 9.3], "optB88-vdW": [-0.12, 0.66, 7.3, 8.4, 9.2], "RPBE": [-0.18, 0.57, 8.3, 9.2, 9.9], "bonds_at_the_saddle": "C–H 1.65 Å", "log10_prefactor": 14.3}, {"step": "CH3CH(C)NCHCNCCH* → CH3CH(C)NCHCNC* + CH*", "times": "2", "rev-vdW-DF2": [-0.23, 0.86, 3.8, 5.3, 6.4], "r²SCAN+rVV10": [-0.18, 0.9, 3.4, 5.0, 6.1], "optB88-vdW": [-0.17, 0.87, 3.7, 5.2, 6.3], "RPBE": [-0.11, 0.86, 3.8, 5.3, 6.4], "bonds_at_the_saddle": "C–C 2.08 Å", "log10_prefactor": 12.9}, {"step": "CH3CH(C)NCHCNC* → CH3CH(C)NCHC* + CN*", "times": "2", "rev-vdW-DF2": [-0.28, 0.64, 6.8, 8.0, 8.8], "r²SCAN+rVV10": [-0.4, 0.6, 7.3, 8.4, 9.1], "optB88-vdW": [-0.3, 0.61, 7.1, 8.2, 9.0], "RPBE": [-0.54, 0.57, 7.6, 8.6, 9.3], "bonds_at_the_saddle": "N–C 1.89 Å", "log10_prefactor": 13.6}, {"step": "CH3CH(C)NCHC* → CH3C(C)NCHC* + H*", "times": "2", "rev-vdW-DF2": [-0.48, 0.55, 8.9, 9.7, 10.3], "r²SCAN+rVV10": [-0.54, 0.48, 9.6, 10.2, 10.7], "optB88-vdW": [-0.44, 0.62, 8.2, 9.1, 9.7], "RPBE": [-0.44, 0.72, 7.1, 8.2, 8.9], "bonds_at_the_saddle": "C–H 1.52 Å", "log10_prefactor": 14.5}, {"step": "CH3C(C)NCHC* → CH2C(C)NCHC* + H*", "times": "2", "rev-vdW-DF2": [0.56, 1.25, 0.3, 2.3, 3.8], "r²SCAN+rVV10": [0.56, 1.39, -1.2, 1.1, 2.7], "optB88-vdW": [0.71, 1.37, -1.0, 1.3, 2.9], "RPBE": [1.1, 1.68, -4.4, -1.5, 0.5], "bonds_at_the_saddle": "C–H 1.56 Å", "log10_prefactor": 13.3}, {"step": "CH2C(C)NCHC* → CHC(C)NCHC* + H*", "times": "2", "rev-vdW-DF2": [0.08, 0.65, 7.5, 8.5, 9.3], "r²SCAN+rVV10": [0.18, 0.73, 6.7, 7.9, 8.7], "optB88-vdW": [0.12, 0.7, 7.0, 8.1, 8.9], "RPBE": [0.17, 0.75, 6.5, 7.7, 8.6], "bonds_at_the_saddle": "C–H 1.78 Å", "log10_prefactor": 14.3}, {"step": "CHC(C)NCHC* → CCHNCC* + CH*", "times": "2", "rev-vdW-DF2": [-0.17, 0.68, 6.4, 7.6, 8.5], "r²SCAN+rVV10": [-0.18, 0.71, 6.0, 7.3, 8.2], "optB88-vdW": [-0.21, 0.69, 6.3, 7.5, 8.4], "RPBE": [-0.27, 0.69, 6.3, 7.5, 8.4], "bonds_at_the_saddle": "C–C 1.94 Å", "log10_prefactor": 13.6}, {"step": "CHCC* → C2* + CH*", "times": "20", "rev-vdW-DF2": [0.22, 1.14, 1.2, 3.3, 4.7], "r²SCAN+rVV10": [0.19, 1.2, 0.6, 2.8, 4.3], "optB88-vdW": [0.23, 1.19, 0.7, 2.9, 4.4], "RPBE": [0.25, 1.21, 0.4, 2.6, 4.2], "bonds_at_the_saddle": "C–C 1.94 Å", "log10_prefactor": 13.3}, {"step": "CH* → C* + H*", "times": "7", "rev-vdW-DF2": [0.43, 1.3, 0.7, 3.0, 4.5], "r²SCAN+rVV10": [0.42, 1.27, 1.0, 3.2, 4.7], "optB88-vdW": [0.48, 1.36, 0.1, 2.5, 4.1], "RPBE": [0.58, 1.43, -0.7, 1.8, 3.5], "bonds_at_the_saddle": "C–H 1.73 Å", "log10_prefactor": 14.4}, {"step": "CH* + C* → CHC*", "times": "7", "rev-vdW-DF2": [-0.44, 0.86, 4.0, 5.6, 6.8], "r²SCAN+rVV10": [-0.66, 0.85, 4.2, 5.8, 6.9], "optB88-vdW": [-0.42, 0.89, 3.8, 5.4, 6.6], "RPBE": [-0.5, 0.84, 4.2, 5.8, 6.9], "bonds_at_the_saddle": "C–C 1.96 Å", "log10_prefactor": 13.2}, {"step": "CHC* → C2* + H*", "times": "7", "rev-vdW-DF2": [0.51, 1.3, 1.0, 3.1, 4.7], "r²SCAN+rVV10": [0.42, 1.28, 1.2, 3.3, 4.8], "optB88-vdW": [0.53, 1.35, 0.4, 2.6, 4.2], "RPBE": [0.57, 1.35, 0.4, 2.7, 4.3], "bonds_at_the_saddle": "C–H 1.46 Å", "log10_prefactor": 14.5}, {"step": "CN* + H* → HCN*", "times": "2", "rev-vdW-DF2": [-0.07, 1.0, 3.3, 5.2, 6.5], "r²SCAN+rVV10": [0.06, 1.1, 2.3, 4.3, 5.7], "optB88-vdW": [-0.07, 1.02, 3.1, 5.0, 6.3], "RPBE": [-0.09, 1.0, 3.3, 5.2, 6.5], "bonds_at_the_saddle": "C–H 1.66 Å", "log10_prefactor": 13.9}, {"step": "HCN* → HCN(g)", "times": "2", "rev-vdW-DF2": [1.7, 1.7, -0.9, 2.2, 4.3], "r²SCAN+rVV10": [1.92, 1.92, -3.2, 0.3, 2.7], "optB88-vdW": [1.55, 1.55, 0.7, 3.5, 5.4], "RPBE": [0.83, 0.83, 8.3, 9.8, 10.8], "log10_prefactor": 17.1}, {"step": "CH* + H* → CH2*", "times": "12", "rev-vdW-DF2": [0.38, 0.66, 6.4, 7.7, 8.6], "r²SCAN+rVV10": [0.29, 0.65, 6.6, 7.9, 8.7], "optB88-vdW": [0.36, 0.67, 6.3, 7.6, 8.5], "RPBE": [0.33, 0.65, 6.6, 7.9, 8.7], "bonds_at_the_saddle": "C–H 1.67 Å", "log10_prefactor": 13.6}, {"step": "CH2* + H* → CH3*", "times": "12", "rev-vdW-DF2": [-0.02, 0.63, 6.8, 8.0, 8.9], "r²SCAN+rVV10": [-0.12, 0.62, 6.9, 8.1, 8.9], "optB88-vdW": [-0.07, 0.63, 6.8, 8.0, 8.9], "RPBE": [-0.12, 0.61, 7.0, 8.2, 9.0], "bonds_at_the_saddle": "C–H 1.74 Å", "log10_prefactor": 13.5}, {"step": "CH3* + H* → CH4*", "times": "12", "rev-vdW-DF2": [0.14, 0.92, 4.3, 6.1, 7.4], "r²SCAN+rVV10": [0.25, 1.09, 2.4, 4.6, 6.1], "optB88-vdW": [-0.02, 0.85, 5.0, 6.7, 7.9], "RPBE": [-0.42, 0.72, 6.4, 7.8, 8.9], "bonds_at_the_saddle": "C–H 1.56 Å", "log10_prefactor": 14.1}, {"step": "CH4* → CH4(g)", "times": "12", "rev-vdW-DF2": [0.13, 0.13, 11.5, 11.5, 11.5], "r²SCAN+rVV10": [0.16, 0.16, 11.1, 11.2, 11.3], "optB88-vdW": [0.17, 0.17, 11.0, 11.1, 11.2], "RPBE": [-0.08, 0.0, 13.0, 13.1, 13.0], "log10_prefactor": 12.7}, {"step": "Ni* → Ni(s)", "reaction_energy_eV": {"rev-vdW-DF2": -1.17, "r²SCAN+rVV10": -1.26, "optB88-vdW": -1.11, "RPBE": -1.05}}]}, {"dose": "CH3CH2OH", "sum": "10 CH3CH2OH(g) + 2 CCHNCC* + 27 C2* → 10 CH2CHOH(g) + 2 HCN(g) + 20 CHCC*", "steps": [{"step": "CH3CH2OH(g) → CH3CH2OH*", "times": "10", "rev-vdW-DF2": [-0.65, 0.0, 5.1, 5.0, 5.0], "r²SCAN+rVV10": [-0.83, 0.0, 5.1, 5.0, 5.0], "optB88-vdW": [-0.73, 0.0, 5.1, 5.0, 5.0], "RPBE": [0.07, 0.07, 0.4, 0.8, 1.0]}, {"step": "CCHNCC* → CCHNC* + C*", "times": "2", "rev-vdW-DF2": [0.31, 1.31, -0.9, 1.5, 3.2], "r²SCAN+rVV10": [0.44, 1.37, -1.5, 1.0, 2.7], "optB88-vdW": [0.34, 1.37, -1.6, 0.9, 2.7], "RPBE": [0.43, 1.43, -2.2, 0.4, 2.3], "bonds_at_the_saddle": "C–C 1.98 Å", "log10_prefactor": 13.0}, {"step": "CH3CH2OH* → CH3CHOH* + H*", "times": "10", "rev-vdW-DF2": [0.07, 0.77, 6.4, 7.5, 8.3], "r²SCAN+rVV10": [0.12, 0.95, 4.4, 5.9, 6.9], "optB88-vdW": [0.15, 0.87, 5.3, 6.6, 7.6], "RPBE": [0.38, 0.88, 5.2, 6.5, 7.5], "bonds_at_the_saddle": "C–H 1.60 Å", "log10_prefactor": 14.3}, {"step": "CH3CHOH* → CH2CHOH* + H*", "times": "10", "rev-vdW-DF2": [-0.29, 0.48, 9.4, 10.0, 10.5], "r²SCAN+rVV10": [-0.29, 0.49, 9.3, 10.0, 10.4], "optB88-vdW": [-0.14, 0.63, 7.8, 8.7, 9.3], "RPBE": [-0.07, 0.72, 6.9, 7.9, 8.7], "bonds_at_the_saddle": "C–H 1.46 Å", "log10_prefactor": 14.3}, {"step": "CCHNC* → CHC* + CN*", "times": "2", "rev-vdW-DF2": [-0.03, 1.13, 2.2, 4.2, 5.7], "r²SCAN+rVV10": [-0.44, 0.94, 4.2, 5.9, 7.1], "optB88-vdW": [0.02, 1.1, 2.6, 4.5, 5.9], "RPBE": [0.2, 1.25, 0.9, 3.2, 4.8], "bonds_at_the_saddle": "C–N 2.03 Å", "log10_prefactor": 14.2}, {"step": "CH2CHOH* → CH2CHOH(g)", "times": "10", "rev-vdW-DF2": [1.07, 1.07, 5.9, 7.8, 9.2], "r²SCAN+rVV10": [1.24, 1.24, 4.2, 6.4, 8.0], "optB88-vdW": [0.99, 0.99, 6.7, 8.5, 9.8], "RPBE": [0.09, 0.09, 13.0, 13.1, 13.1], "log10_prefactor": 17.3}, {"step": "CN* + H* → HCN*", "times": "2", "values": "as above"}, {"step": "HCN* → HCN(g)", "times": "2", "values": "as above"}, {"step": "C2* + H* → CHC*", "times": "7", "rev-vdW-DF2": [-0.51, 0.79, 5.5, 6.9, 7.9], "r²SCAN+rVV10": [-0.42, 0.86, 4.7, 6.3, 7.4], "optB88-vdW": [-0.53, 0.82, 5.1, 6.6, 7.6], "RPBE": [-0.57, 0.78, 5.6, 7.0, 7.9], "bonds_at_the_saddle": "C–H 1.46 Å", "log10_prefactor": 13.8}, {"step": "CHC* → CH* + C*", "times": "9", "rev-vdW-DF2": [0.44, 1.3, -0.6, 1.7, 3.4], "r²SCAN+rVV10": [0.66, 1.51, -2.8, -0.1, 1.8], "optB88-vdW": [0.42, 1.31, -0.7, 1.6, 3.3], "RPBE": [0.5, 1.35, -1.1, 1.3, 3.1], "bonds_at_the_saddle": "C–C 1.96 Å", "log10_prefactor": 13.2}, {"step": "C* + H* → CH*", "times": "11", "rev-vdW-DF2": [-0.43, 0.87, 4.6, 6.2, 7.3], "r²SCAN+rVV10": [-0.42, 0.85, 4.8, 6.3, 7.5], "optB88-vdW": [-0.48, 0.88, 4.5, 6.1, 7.3], "RPBE": [-0.58, 0.85, 4.7, 6.3, 7.4], "bonds_at_the_saddle": "C–H 1.73 Å", "log10_prefactor": 13.8}, {"step": "C2* + CH* → CHCC*", "times": "20", "rev-vdW-DF2": [-0.22, 0.92, 3.3, 5.0, 6.2], "r²SCAN+rVV10": [-0.19, 1.01, 2.4, 4.3, 5.6], "optB88-vdW": [-0.23, 0.95, 3.0, 4.8, 6.0], "RPBE": [-0.25, 0.96, 2.9, 4.7, 5.9], "bonds_at_the_saddle": "C–C 1.94 Å", "log10_prefactor": 13.1}]}]}, "competing_reactions": {"fastest_steps_of_each_reactant_and_ligand": {"Ni(iPr-dad)2*": [{"step": "Ni(iPr-dad)2* → Ni(CH3CH(CH3)NCHCHNC(CH3)CH3)(iPr-dad)* + H*", "values": "as above"}, {"step": "Ni(iPr-dad)2* → Ni(iPr-dad)* + iPr-dad*", "note": "Its top is the highest of several saddles.", "rev-vdW-DF2": [-0.73, 1.77, -3.8, -0.5, 1.8], "r²SCAN+rVV10": [-0.8, 1.74, -3.4, -0.2, 2.0], "optB88-vdW": [-0.66, 1.66, -2.6, 0.4, 2.6], "RPBE": [-1.09, 1.22, 2.1, 4.3, 5.9], "bonds_at_the_saddle": "Ni–N 2.81 Å", "log10_prefactor": 15.1}, {"step": "Ni(iPr-dad)2* → Ni(iPr-dad)2(g)", "rev-vdW-DF2": [2.99, 2.99, -9.9, -4.3, -0.5], "r²SCAN+rVV10": [3.67, 3.67, -17.2, -10.4, -5.6], "optB88-vdW": [3.04, 3.04, -10.5, -4.8, -0.8], "RPBE": [-1.14, 0.0, 13.0, 13.1, 13.1], "log10_prefactor": 21.9}], "CH3CH2OH*": [{"step": "CH3CH2OH* → CH3CH2OH(g)", "rev-vdW-DF2": [0.65, 0.65, 9.9, 10.9, 11.6], "r²SCAN+rVV10": [0.83, 0.83, 8.0, 9.4, 10.3], "optB88-vdW": [0.73, 0.73, 9.1, 10.3, 11.1], "RPBE": [-0.07, 0.0, 13.0, 13.1, 13.1], "log10_prefactor": 16.7}, {"step": "CH3CH2OH* → CH3CHOH* + H*", "values": "as above"}, {"step": "CH3CH2OH* → CH3CH2O* + H*", "rev-vdW-DF2": [-0.64, 0.85, 5.8, 7.0, 7.9], "r²SCAN+rVV10": [-0.87, 0.93, 5.0, 6.3, 7.3], "optB88-vdW": [-0.61, 0.89, 5.4, 6.7, 7.6], "RPBE": [-0.35, 0.97, 4.5, 6.0, 7.0], "bonds_at_the_saddle": "O–H 1.51 Å", "log10_prefactor": 14.5}], "iPr-dad*": [{"step": "iPr-dad* → 2 CH3CH(CH3)NCH*", "rev-vdW-DF2": [-0.11, 0.45, 8.7, 9.5, 10.1], "r²SCAN+rVV10": [0.08, 0.59, 7.3, 8.3, 9.1], "optB88-vdW": [-0.09, 0.51, 8.2, 9.1, 9.7], "RPBE": [-0.33, 0.44, 8.9, 9.6, 10.2], "bonds_at_the_saddle": "C–C 1.88 Å", "log10_prefactor": 13.5}, {"step": "iPr-dad* → CH3CH(CH3)NCHCHNC(CH3)CH3* + H*", "rev-vdW-DF2": [-0.17, 0.73, 6.7, 7.8, 8.5], "r²SCAN+rVV10": [-0.09, 0.8, 5.9, 7.2, 8.0], "optB88-vdW": [-0.14, 0.82, 5.7, 7.0, 7.8], "RPBE": [-0.19, 0.98, 4.0, 5.6, 6.7], "bonds_at_the_saddle": "C–H 1.54 Å", "log10_prefactor": 14.2}, {"step": "iPr-dad* → iPr-dad(g)", "rev-vdW-DF2": [2.66, 2.66, -8.1, -3.2, 0.2], "r²SCAN+rVV10": [3.2, 3.2, -13.8, -8.0, -3.9], "optB88-vdW": [2.65, 2.65, -7.9, -3.1, 0.3], "RPBE": [0.09, 0.09, 13.0, 13.1, 13.1], "log10_prefactor": 20.2}]}, "the_precursor_alone": {"about": "One dose and purge of the precursor on the clean face at 400 °C, in rev-vdW-DF2's simulation.", "gases_given_off_less_taken_up_per_nm2": {"H2(g)": 15, "HCN(g)": 1.8, "Ni(iPr-dad)2(g)": -1.1}, "left_on_each_nm2": {"CCHNCC*": 2.8, "CHCC*": 1.6, "C2*": 0.31}, "one_of_its_routes": "Ni(iPr-dad)2(g) → Ni(s) + 2 CCHNCC* + 2 HCN(g) + 2 CHCC* + 13 H2(g)", "steps": [{"step": "Ni(iPr-dad)2(g) → Ni(iPr-dad)2*", "values": "as above"}, {"step": "Ni(iPr-dad)2* → Ni(CH3CH(CH3)NCHCHNC(CH3)CH3)(iPr-dad)* + H*", "values": "as above"}, {"step": "Ni(CH3CH(CH3)NCHCHNC(CH3)CH3)(iPr-dad)* → Ni(iPr-dad)* + CH3CH(CH3)NCHCHNC(CH3)CH3*", "values": "as above"}, {"step": "Ni(iPr-dad)* → Ni(CH3CH(CH3)NCHCHNC(CH3)CH3)* + H*", "values": "as above"}, {"step": "Ni(CH3CH(CH3)NCHCHNC(CH3)CH3)* → Ni* + CH3CH(CH3)NCHCHNC(CH3)CH3*", "values": "as above"}, {"step": "CH3CH(CH3)NCHCHNC(CH3)CH3* → CH3CH(CH3)NCHCNC(CH3)CH3* + H*", "times": "2", "values": "as above"}, {"step": "CH3CH(CH3)NCHCNC(CH3)CH3* → CH3CH(CH3)NCHCNC(CH2)CH3* + H*", "times": "2", "values": "as above"}, {"step": "CH3CH(CH3)NCHCNC(CH2)CH3* → CH3CH(CH3)NCHCNC(CH2)CH2* + H*", "times": "2", "values": "as above"}, {"step": "CH3CH(CH3)NCHCNC(CH2)CH2* → CH3CH(CH2)NCHCNC(CH2)CH2* + H*", "times": "2", "values": "as above"}, {"step": "CH3CH(CH2)NCHCNC(CH2)CH2* → CH3CH(CH)NCHCNC(CH2)CH2* + H*", "times": "2", "values": "as above"}, {"step": "CH3CH(CH)NCHCNC(CH2)CH2* → CH3CH(C)NCHCNC(CH2)CH2* + H*", "times": "2", "values": "as above"}, {"step": "CH3CH(C)NCHCNC(CH2)CH2* → CH3CH(C)NCHCNC(CH)CH2* + H*", "times": "2", "values": "as above"}, {"step": "CH3CH(C)NCHCNC(CH)CH2* → CH3CH(C)NCHCNCCH2* + CH*", "times": "2", "values": "as above"}, {"step": "CH3CH(C)NCHCNCCH2* → CH3CH(C)NCHCNCCH* + H*", "times": "2", "values": "as above"}, {"step": "CH3CH(C)NCHCNCCH* → CH3CH(C)NCHCNC* + CH*", "times": "2", "values": "as above"}, {"step": "CH3CH(C)NCHCNC* → CH3CH(C)NCHC* + CN*", "times": "2", "values": "as above"}, {"step": "CH3CH(C)NCHC* → CH3C(C)NCHC* + H*", "times": "2", "values": "as above"}, {"step": "CH3C(C)NCHC* → CH2C(C)NCHC* + H*", "times": "2", "values": "as above"}, {"step": "CH2C(C)NCHC* → CHC(C)NCHC* + H*", "times": "2", "values": "as above"}, {"step": "CHC(C)NCHC* → CCHNCC* + CH*", "times": "2", "values": "as above"}, {"step": "2 CH* → C2H2*", "times": "2", "rev-vdW-DF2": [-0.32, 0.75, 5.0, 6.5, 7.4], "r²SCAN+rVV10": [-0.52, 0.66, 6.0, 7.3, 8.1], "optB88-vdW": [-0.28, 0.78, 4.6, 6.1, 7.2], "RPBE": [-0.31, 0.78, 4.7, 6.2, 7.2], "bonds_at_the_saddle": "C–C 1.90 Å", "log10_prefactor": 13.0}, {"step": "C2H2* → CHC* + H*", "times": "2", "rev-vdW-DF2": [0.31, 1.13, 2.9, 4.8, 6.1], "r²SCAN+rVV10": [0.29, 1.13, 2.9, 4.8, 6.2], "optB88-vdW": [0.34, 1.17, 2.4, 4.4, 5.8], "RPBE": [0.39, 1.24, 1.7, 3.9, 5.3], "bonds_at_the_saddle": "C–H 1.77 Å", "log10_prefactor": 14.7}, {"step": "CHC* → C2* + H*", "times": "2", "values": "as above"}, {"step": "CN* + H* → HCN*", "times": "2", "values": "as above"}, {"step": "HCN* → HCN(g)", "times": "2", "values": "as above"}, {"step": "C2* + CH* → CHCC*", "times": "2", "values": "as above"}, {"step": "2 H* → H2*, with no saddle by assumption", "times": "13", "note": "Many starts of H2* fell apart as they relaxed on the learned potential PET-MAD, so the simulation lets it split and rejoin with no saddle, beside any path that has one. DFT didn't test that.", "reaction_energy_eV": {"rev-vdW-DF2": 0.82, "r²SCAN+rVV10": 0.85, "optB88-vdW": 0.79, "RPBE": 0.76}}, {"step": "H2* → H2(g)", "times": "13", "rev-vdW-DF2": [0.26, 0.26, 11.8, 12.2, 12.4], "r²SCAN+rVV10": [0.35, 0.35, 10.9, 11.4, 11.7], "optB88-vdW": [0.2, 0.2, 12.5, 12.7, 12.9], "RPBE": [0.0, 0.0, 13.0, 13.1, 13.1], "log10_prefactor": 14.4}, {"step": "Ni* → Ni(s)", "values": "as above"}]}, "by_thermodynamics": {"about": "Each reactant's most favourable overall reaction by itself or with the film, whatever its rate, among the calculated solids and this network's gases, by rev-vdW-DF2's free energy at 300 °C.", "Ni(iPr-dad)2": {"reaction": "Ni(iPr-dad)2(g) → Ni(s) + 8 C(s) + 2 N2(g) + 8 CH4(g)", "electronic energy, and free energy at 200, 300 and 400 °C with each gas at 1 bar, in eV": {"rev-vdW-DF2": [-4.5, -11.27, -12.51, -13.73], "r²SCAN+rVV10": [-4.63, -11.39, -12.64, -13.86], "optB88-vdW": [-4.61, -11.37, -12.62, -13.84], "RPBE": [-6.03, -12.8, -14.04, -15.27]}, "agreement": "The functionals agree on the sign at 300 °C, where they differ by up to 1.53 eV, or 12% of its mean size."}, "CH3CH2OH": {"reaction": "CH3CH2OH(g) → 1/2 CO2(g) + 3/2 CH4(g)", "electronic energy, and free energy at 200, 300 and 400 °C with each gas at 1 bar, in eV": {"rev-vdW-DF2": [-0.68, -1.36, -1.48, -1.6], "r²SCAN+rVV10": [-0.68, -1.36, -1.48, -1.6], "optB88-vdW": [-0.71, -1.4, -1.52, -1.63], "RPBE": [-0.92, -1.61, -1.72, -1.84]}, "agreement": "The functionals agree on the sign at 300 °C, where they differ by up to 0.24 eV, or 15% of its mean size."}}, "decomposition_in_the_gas": {"method": "Single points in Gaussian bases in our DFT code, on PBE0-D3(BJ) structures, for the single steps that a search with the learned potential OrbMol-v2 found likeliest. Saddles have transition-state theory's rates, and bonds that break without one a ceiling, from rejoining at every collision. The rates are for 10 Pa of the vapour in 100 Pa of N2, and are forward ones alone, so less is lost where the products rejoin. Surfaces, chains and routes of several steps aren't counted, and can be far faster. Against 5 measured rates of silanes' and aluminium alkyls' eliminations at high pressure, the rates were off by a mean factor of 18.1 in ωB97M-V, 19.8 in PBE0-D3(BJ) and 86.0 in r²SCAN-D4. As free-energy barriers, in ωB97M-V, 8 differences between them of over 0.2 eV (0.68 on average) were 29% off, and 100% had the right sign. So ωB97M-V missed our pass mark (tenfold, with differences under 50% off and 85% right in sign). No transition metal's rate was checked, nor the slowing at low pressure. These rates aren't in the simulation.", "Ni(iPr-dad)2": {"fastest_at_400_°C": "Ni(iPr-dad)2 → Ni(iPr-dad) + iPr-dad", "doubts": ["Some of these results are doubtful; see the notes after them."], "log10 of a ceiling on the calculated channels' forward rate per second at 200, 300 and 400 °C": {"ωB97M-V": [-4.8, -0.2, 3.0], "PBE0-D3(BJ)": [-4.6, -0.4, 2.6], "r²SCAN-D4": [-3.1, 0.8, 3.5], "ωB97M(2)": [-3.0, 1.3, 4.3]}, "notes_on_the_results": {"doubts": ["The fastest channel, Ni(iPr-dad)2 → Ni(iPr-dad) + iPr-dad, needs a change of spin, so its real rate may be lower by many powers of ten."]}}, "CH3CH2OH": {"fastest_at_400_°C": "CH3CH2OH → C2H4 + H2O", "log10 of the calculated channels' forward rate per second at 200, 300 and 400 °C": {"ωB97M-V": [-16.4, -11.2, -7.5], "PBE0-D3(BJ)": [-16.1, -10.9, -7.2], "r²SCAN-D4": [-14.7, -9.7, -6.2], "ωB97M(2)": [-16.9, -11.6, -7.8], "CCSD(T)": [-17.1, -11.8, -7.9]}}}}, "simulated_growth": {"about": "Simulated every 25 °C. Growth is the metal's atoms a nm² in the last cycle, and counts from 0.15. It's unlimited, as in chemical vapour deposition, if it's over 30 or if a dose of the precursor by itself still deposits over a quarter as much after 200 to 1,900 s of it, on the shared steps, which lack any traps or routes that this cycle's add. That deposit may then still be changing, by tenfold or more. What one reactant deposits otherwise is named at about that share, and etching is a net loss of the metal. Such rates assume an endless supply of gas. Self-limited growth needn't be saturated, since the cycle may clear the residues that stop a reactant by itself. A window is where growth is self-limited, the metal's share of the deposit is within 9 at.% of the film's, the precursor doesn't go on depositing with its residues, and no foreign solid is named. One is named only if it's favoured at the end of every dose (in unlimited growth, of the precursor's), among the elements and the incomplete set of compounds, nearly all binary, that were calculated. The face also has to hold over one atom a nm² of each of its foreign elements, even if only in whole ligands, so a solid may be favoured within a window too. Of several, the one that gains most for each of its atoms is named, though another may be more stable. Where the cycles swing, and no solid passes that test in all of them, one that passes it in over half of them is named. All four functionals put every checked deposition from a halide, a carbonyl or RuO4 too far uphill, by about half of its enthalpy's mean size, so a lack of growth, or etching, may be false even where they agree.", "doubt": "With no Hubbard U, rev-vdW-DF2 forms NiO from its elements with a static energy of -1.50 eV, 40% less in size than r²SCAN+rVV10's -2.51, so it may miss an oxide. The precursor's carbon has no sink in the model's main runs, so any that stays shuts the face, and limits the growth by assumption. A lack of deposition by the precursor alone, or a window's upper end, is therefore no sign that it's stable. In the other limit, if its carbon can also become graphite with no barrier, which may be too easy, the precursor alone first goes on depositing at 200 °C in rev-vdW-DF2. Only bare C atoms and chains become graphite, so any other fragments can jam the face, and delay that by over 100 K.", "rev-vdW-DF2": {"outcomes": {"50 to 650 °C": "no growth of Ni, with solid C favoured"}, "°C": [100, 150, 200, 250, 300, 350, 400], "Ni in a cycle": [0, 0, 0, 0, 0, 0, 0], "Ni from the precursor alone, with no sink for its carbon": [0.0089, 0, 0, 0, 0, 0, 0], "Ni from the precursor alone, if its residues can form solids, and its carbon graphite, with no barrier": [0.0089, 0, 0.21, 1.9, 13, 130, 950], "C left in broken ligands by its first dose": [8.4, 13, 18, 17, 17, 17, 16], "at_400_°C_where_the_cycles_give_no_growth": {"left_on_each_nm2": {"CHCC*": 3.4, "C2*": 1.6, "C*": 0.055}, "most_limiting_step": "None was found within a few cycles, but making C2H2* → C2H2(g) ten times faster both ways helps later. Over the last 20 of 200 more cycles the mean growth is 2.8e-05 with that haste, and 1.3e-05 without. No other step was followed so long."}}, "r²SCAN+rVV10": {"outcomes": {"50 to 650 °C": "no growth of Ni, with solid C favoured"}, "°C": [100, 150, 200, 250, 300, 350, 400], "Ni in a cycle": [0, 0, 0, 0, 0, 0, 0], "Ni from the precursor alone, with no sink for its carbon": [0, 0.013, 0, 0, 0, 0, 0], "Ni from the precursor alone, if its residues can form solids, and its carbon graphite, with no barrier": [0, 0.02, 0.08, 1.8, 4.5, 33, 230], "where_the_layer_swings_from_cycle_to_cycle_so_that_the_last_ones'_mean_is_given": "525 to 575 °C", "C left in broken ligands by its first dose": [8.3, 8.6, 14, 18, 18, 17, 16], "at_400_°C_where_the_cycles_give_no_growth": {"left_on_each_nm2": {"CHCC*": 1.8, "CCHNCC*": 1.8, "C2*": 1.4, "C*": 0.058}}}, "optB88-vdW": {"outcomes": {"50 to 600 °C": "no growth of Ni, with solid C favoured", "625 to 650 °C": "self-limited growth, with solid C favoured"}, "°C": [100, 150, 200, 250, 300, 350, 400], "Ni in a cycle": [0, 0, 0, 0, 0, 0, 0], "Ni from the precursor alone, with no sink for its carbon": [0, 0, 0, 0, 0, 0, 0], "Ni from the precursor alone, if its residues can form solids, and its carbon graphite, with no barrier": [0, 0, 0.044, 1.1, 4.4, 41, 320], "still_changing_in_the_last_cycle": "300 °C", "where_the_layer_swings_from_cycle_to_cycle_so_that_the_last_ones'_mean_is_given": "500 to 600 °C", "C left in broken ligands by its first dose": [9.2, 18, 18, 18, 18, 17, 17], "at_400_°C_where_the_cycles_give_no_growth": {"left_on_each_nm2": {"CHCC*": 3.1, "C2*": 1.9, "C*": 0.088}, "most_limiting_step": "None was confirmed. Making C2H2* → C2H2(g) ten times faster both ways raises the growth a few cycles later from 3.8e-05 to 0.00026, the most of 33 tried that pile up no residue, but that gain fades. Over the last 20 of 200 more cycles the mean growth is 1.7e-05 with that haste, and 3.8e-05 without. No other step was followed so long."}}, "RPBE": {"outcomes": {"50 to 650 °C": "no growth of Ni"}, "°C": [100, 150, 200, 250, 300, 350, 400], "Ni in a cycle": [0, 0, 0, 0, 0, 0, 0], "Ni from the precursor alone, with no sink for its carbon": [0, 0, 0, 0, 0, 0, 0], "Ni from the precursor alone, if its residues can form solids, and its carbon graphite, with no barrier": [0, 0, 0, 0, 0, 0, 0], "C left in broken ligands by its first dose": [0, 0, 0, 0, 0, 0, 0], "at_400_°C_where_the_cycles_give_no_growth": {"left_on_each_nm2": {}}}, "rev-vdW-DF2, if every adsorbate crowds every other": {"50 to 650 °C": "no growth of Ni, with solid C favoured"}}, "one_simulated_cycle": {"about": "Cycle 100 of rev-vdW-DF2's simulation at 400 °C, on each nm². Only the largest amounts are given.", "doses": [{"dose": "Ni(iPr-dad)2", "gases_given_off_less_taken_up": {}, "left_after_its_purge": {"CHCC*": 3.4, "C2*": 1.6, "C*": 0.056}}, {"dose": "CH3CH2OH", "gases_given_off_less_taken_up": {"H2(g)": 2.2, "CH3CH2OH(g)": -2.2, "CH2CHOH(g)": 1.1, "CH3CHO(g)": 1.1}, "left_after_its_purge": {"CHCC*": 3.4, "C2*": 1.6, "C*": 0.055}}]}, "simulated_window_up_to_400_°C": {"rev-vdW-DF2": "none", "r²SCAN+rVV10": "none", "optB88-vdW": "none", "RPBE": "none", "agreement": "No functional has one.", "rev-vdW-DF2, if every adsorbate crowds every other": "none"}}